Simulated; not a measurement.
{"formula": "CaSi2", "space_group": "P6/mmm", "property": "electric field gradients and quadrupole couplings", "method": {"name": "r²SCAN", "program": "dft", "known_error": "In our tests on 74 crystals, 83 quadrupole couplings of various elements lay typically 10% from the measured ones, and within 25% four times in five, though small ones can be far off."}, "notes": ["The gradients are for atoms at rest. Vzz is the tensor's principal value of largest size. A coupling is the size of eQVzz/h, for the isotope's tabulated quadrupole moment Q (Stone, IAEA, INDC(NDS)-0833, 2021)."], "caution": "Some of these results are doubtful; see the notes after them.", "structure": {"cell": {"a": 4.04, "c": 4.325}, "sites": [["Ca", "1a", 0, 0, 0], ["Si", "2d", "1/3", "2/3", 0.5]], "relaxed_in": "r²SCAN", "starting_structure": "a calculated one from the Open Quantum Materials Database"}, "values": {"sites": {"Ca": {"Vzz_1e21_V_per_m2": -0.01}, "Si": {"Vzz_1e21_V_per_m2": -2.13, "asymmetry": 0.0}}}, "ground_state": {"method": "r²SCAN", "program": "dft", "energy_above_hull_meV_per_atom": 94, "magnetic_order": "none"}, "notes_on_the_results": {"notes": ["At Si, a coarser mesh of k-points may change the gradient by up to a quarter, or by 0.04 × 10²¹ V/m² where it is small.", "At Ca the asymmetry comes out as 0.00, with Vzz along c, and 43Ca's coupling and highest NQR line as 0.013 and 0.003 MHz. Only Vzz is given as a value, and it shows only that the gradient is near zero, since in a metal so small a one may be mostly the k-mesh's noise.", "The remaining notes are on the crystal's structure and ground state.", "The crystal lies 94 meV per atom above another structure of this formula, one from the Materials Project in space group R-3m."]}, "run_times": {"this_property": ["r²SCAN single point with electric field gradients (3 atoms, 20,384 k-points): 8 s on 16 vCPUs (AMD EPYC).", "r²SCAN single point with electric field gradients (3 atoms, 7,600 k-points): 8 s on 4 vCPUs (AMD EPYC).", "Together these used 2.7 vCPU-minutes."]}}